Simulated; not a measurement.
{"formula": "Sr4SbAsO", "space_group": "I4mm", "property": "point defect", "of": {"defect": "As on Sb's site"}, "method": {"name": "HSE06 supercell at one k-point, with the atoms held where r²SCAN+rVV10 left them after a search in PBEsol, and corrected for its size", "program": "VASP 6.6.1, with our DFT code for the band gap and the permittivities, and pydefect 0.10.1 for the correction"}, "notes": ["Charges from +2 to −2 were calculated, in a supercell of 56 atoms whose images lie 9.7 Å apart. There, at one mean-value k-point, away from Γ, VASP relaxed 17 defect structures with PBEsol, and then, with r²SCAN+rVV10, the best at each charge that the defect held. A relaxation stops, often at its first step in the second functional, once it is predicted to gain under 4 meV more in the first or 8 meV in the second, and that gain is counted. One that runs out of steps may have up to 50 meV left. The size correction (after Kumagai and Oba) uses a static permittivity of 14 to 21 by axis.", "An electron that might trap itself beside it wasn't sought. Only the nearest neighbours are listed, so longer bonds may be left out.", "The remaining notes are on the crystal's structure and ground state.", "The gap in r²SCAN+rVV10 is typically 20 to 30% too narrow, by our tests.", "With spin–orbit coupling a gap in r²SCAN+rVV10 is usually too narrow, so it needn't be nearer the real one than the gap without."], "values": {"host_band_gap_eV": 1.74, "stable_charges": [0], "transition_levels": []}, "structure": {"cell": {"a": 4.871, "c": 17.063}, "sites": [["Sr", "2a", 0, 0, 0], ["Sr", "2a", 0, 0, 0.3498], ["Sr", "4b", 0, 0.5, 0.1608], ["Sb", "2a", 0, 0, 0.8039], ["As", "2a", 0, 0, 0.5317], ["O", "2a", 0, 0, 0.1465]], "relaxed_in": "r²SCAN+rVV10", "starting_structure": "a calculated one, made by putting other elements into a structure from the Materials Project or the Crystallography Open Database and relaxing it with the learned potential PET-OMat"}, "ground_state": {"method": "r²SCAN+rVV10", "program": "our DFT code", "energy_above_hull_meV_per_atom": 0, "magnetic_order": "none"}, "notes_on_the_results": {"notes": ["VASP then ran HSE06 on one of the defect's structures and on the perfect cell, with the atoms held. Those are the states that were stable in r²SCAN or might become so, and the hybrid hasn't tested any other charge. The valence-band top is the perfect cell's highest level, moved by r²SCAN's step from its k-point to the true top, and the gap of 1.7 eV is HSE06's by our DFT code. These values leave out spin–orbit coupling, which narrows the ground state's gap by 0.13 eV.", "The defect is neutral at every Fermi level, with no level found in the gap. No positive state was found to be stable in the gap. No negative state was found to be stable in the gap.", "Counting from the valence-band top, the study from r²SCAN+rVV10's energies, in the same gap, has no level in the gap.", "At a charge of 0, it has 9 Sr at 3.32 to 3.50 Å, where Sb had 9 Sr at 3.35 to 3.53 Å."], "on_the_method": {"known_error": "This sort of defect wasn't checked systematically, but donors' levels deeper than 0.1 eV were 0.3 eV from measured ones on average, and anion vacancies' 0.5 eV."}}, "run_times": {"this_property": ["Our DFT code, r²SCAN single point, 2 runs (7 atoms): 9 s (75 k-points) and 14 s (243 k-points) on 4 vCPUs (AMD EPYC).", "Our DFT code, r²SCAN single point with band energies, 6 runs (7 atoms, 75 k-points): from 7 s (bands at 6 k-points) to 19 s (bands at 50 k-points) on 4 vCPUs (AMD EPYC), summing to 62 s.", "Our DFT code, HSE06 single point (7 atoms, 72 k-points): 33 s on 16 vCPUs (AMD EPYC).", "Our DFT code, r²SCAN single point with band energies (7 atoms, 147 k-points, bands at 4 k-points): 13 s on 4 vCPUs (Intel Xeon).", "Our DFT code, r²SCAN DFPT Γ-point phonons, permittivity and Born charges with their ground state (7 atoms, 72 k-points, 576-point k-mesh for the density and further k-points of its own for the field's response): 1.9 min on 16 vCPUs (Intel Xeon).", "pydefect, finite-size charge corrections, 18 runs: 2 to 3 s each on 4 vCPUs, summing to 40 s.", "Its runs, timed or not, include those on the perfect crystal, and the semilocal search for the defect's structures."]}}